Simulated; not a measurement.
{"formula": "LaCu8Zn4", "space_group": "I4/mmm", "property": "orbital make-up of the electronic states", "method": {"name": "r²SCAN, with Löwdin's projections of the states", "program": "our DFT code", "known_error": "In our tests on 61 crystals, our DFT code and VASP agreed within 0.05 eV on a centre and 1 point on a share nine times in ten, but another choice of orbitals often changes a share by 10 to 60% of itself, and typically moves a centre by 0.1 eV, or by 0.3 for an early metal's d and 0.7 for a metal's p."}, "notes": ["Our DFT code projects the states on free atoms' orbitals, made orthogonal by Löwdin's method, and our own script averages over energy, so counts and shares are approximate.", "A shell's centre is the mean energy of the middle 80% of its filled states, over all its element's atoms, and its marks are the means around their 10% and 90% points. Its count includes its share of the bonds, so a formally empty shell has one too.", "In our tests against measurement (in arXiv:1505.05245 and arXiv:2007.11150), r²SCAN put the d states of Zn and Cd 1.6 to 3.2 eV too high.", "Energies are from the Fermi level, and states are counted down to −12 eV, or −17 for La 5d and Zn 3d. A shell may have gaps between its marks, so its centre is a mean and needn't be a level. Weight in a distant band can pull a mark far out, and the centre too.", "Densities of states are of both spins, and are converged to about 5%, except beside narrow peaks and in dips. Those at the Fermi level are averaged over about 0.1 eV, so beside a steep edge they take in its tail.", "The d shell of La is wide enough to take in part of the neighbours' states, so its weight in the filled states and at the Fermi level can be too high.", "The f shell of La is empty in the free atom, so its count is mixed in from other states, and its weight in the filled states and at the Fermi level depends much on the projection."], "caution": "Some of these results are doubtful; see the notes after them.", "structure": {"cell": {"a": 8.712, "c": 4.839}, "sites": [["La", "2a", 0, 0, 0], ["Cu", "8i", 0.3588, 0, 0], ["Cu", "8j", 0.2639, 0.5, 0], ["Zn", "8f", 0.25, 0.25, 0.25]], "relaxed_in": "r²SCAN", "starting_structure": "a calculated one from the Alexandria database"}, "values": {"filled_shells": {"La 5d": {"electrons_per_atom": 2.7, "centre_eV": -2.47, "lower_mark_eV": -6.5, "upper_mark_eV": -0.2}, "La 4f": {"electrons_per_atom": 0.2, "centre_eV": -2.16, "lower_mark_eV": -5.2, "upper_mark_eV": -0.2}, "Cu 3d": {"electrons_per_atom": 9.8, "centre_eV": -3.08, "lower_mark_eV": -4.1, "upper_mark_eV": -2.2}, "Zn 3d": {"electrons_per_atom": 10.0, "centre_eV": -7.65, "lower_mark_eV": -8.2, "upper_mark_eV": -7.1}}, "states_at_the_fermi_level_per_eV_per_atom": 0.42, "mean_states_per_eV_per_atom_in_ranges_from_the_fermi_level": {"−1.5 to 0 eV": 0.37, "−0.3 to 0 eV": 0.45, "0 to 0.3 eV": 0.36, "0 to 1.5 eV": 0.35}, "shares_at_the_fermi_level_percent": {"La 5d": 26, "Cu 3d": 17, "La 4f": 1, "Zn 3d": 1, "the rest": 55}, "states_at_the_fermi_level_per_eV_per_atom_of_its_element": {"La 5d": 1.4, "La 4f": 0.077, "Cu 3d": 0.11, "Zn 3d": 0.012}}, "ground_state": {"method": "r²SCAN", "program": "our DFT code", "energy_above_hull_meV_per_atom": 62, "magnetic_order": "none"}, "notes_on_the_results": {"notes": ["Within 1.5 eV of the Fermi level the density of states, per eV and atom and averaged over about 0.1 eV, is highest (0.49) at −0.10 eV. Within 1.5 eV of the Fermi level it is lowest (0.20) at the upper end of that range.", "The rest of the states lies in shells that aren't named, such as most elements' outer s, or in no orbital, as between the atoms. At the Fermi level it is so large that the named shells are a poor description. Most metals' empty p shells aren't projected on, so their neighbours' counts and shares take in part of that weight."]}, "run_times": {"this_property": ["Our DFT code, r²SCAN single point with density of states (13 atoms, 9×9×9 k-mesh, 16×16×16 k-mesh for the density of states): 42 s on 16 vCPUs (AMD EPYC)."]}}